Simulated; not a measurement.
{"formula": "HfTi3As2", "space_group": "I4mm", "property": "optical response and colour of a metal", "method": {"name": "r²SCAN", "program": "dft", "known_error": "In our tests on 21 metals, its reflectance near 633 nm missed the measured one by 4 percentage points in the median, but by 19 to 28 in copper, TiN and AuAl₂, and in an earlier test by 38 in VN."}, "notes": ["The spectrum is that of independent particles, without local fields or spin–orbit coupling. The free electrons' damping isn't calculated, but taken as 0.1 eV. The transitions between bands are smeared by 0.1 eV, and their lifetimes, which would smooth peaks and dips, are left out.", "A reflectance is a flat surface's at normal incidence, and the colour is that of its mirror reflection in daylight. They and ε are means over polarisations. The film is free-standing and has that mean ε, and the sunlight is AM1.5G. The sphere is far smaller than the wavelength, and a value for a range is a mean over photon energy.", "The lowest plasmon is taken as the first energy at which ε₁ rises through zero with an ε₂ under 2, or under 5 if that zero is sharp. The strongest peak of energy loss can lie far higher. Over 8 eV ε₁ often grazes zero, so the plasmon can be many eV wide, and another zero could have counted. Its energy hasn't been tested against measurement."], "structure": {"cell": {"a": 3.711, "c": 14.479}, "sites": [["Hf", "2a", 0, 0, 0], ["Ti", "2a", 0, 0, 0.3586], ["Ti", "4b", 0, 0.5, 0.1823], ["As", "2a", 0, 0, 0.5474], ["As", "2a", 0, 0, 0.8144]], "relaxed_in": "r²SCAN", "starting_structure": "a calculated one, made by putting other elements into a structure from the Materials Project or the Crystallography Open Database and relaxing it with the learned potential PET-OMat"}, "values": {"unscreened_plasma_energy_of_free_electrons_eV": 3.62, "least_unscreened_plasma_energy_over_polarisations_eV": 2.15, "polarisation_of_plasmon_and_onset": "across c", "lowest_plasmon_eV": 19.34, "interband_onset_eV": null, "reflectance_percent": {"450 nm": 46, "550 nm": 50, "633 nm": 54, "650 nm": 55}, "permittivity_at_633_nm": {"ε1": -1.9, "ε2": 18}, "interband_ε2": {"0.5 eV": 49, "0.75 eV": 33, "1 eV": 32, "1.25 eV": 35, "1.5 eV": 27, "2 eV": 18, "3 eV": 12, "5 eV": 9.7}, "plasmonic_quality_−ε1/ε2_at_633_nm": 0.1, "colour_CIELAB": {"L*": 76, "a*": 1, "b*": 5, "C*": 5}, "sunlight_absorbed_by_an_opaque_piece_percent": 44, "daylight_through_a_10_nm_film_percent": 28, "width_of_hyperbolic_range_eV": 0.0, "absorption_of_a_small_sphere_in_water_um2_per_um3": {"400 to 700 nm": 17, "700 to 1350 nm": 5.0}, "mean_interband_ε2_from_800_to_2500_nm": 34}, "ground_state": {"method": "r²SCAN", "program": "dft", "energy_above_hull_meV_per_atom": 16, "magnetic_order": "none"}, "notes_on_the_results": {"notes": ["The free electrons' plasma energy is 3.62 eV (4.2 across c and 2.2 along c). The plasmon is given for light polarised across c, where the crystal conducts best. That polarisation's ε₁ first rises through zero at 1.08 eV, but with an ε₂ of 31 that is too damped to count as a plasmon. The lowest zero that is sharp, or has little loss, is the plasmon at 19.34 eV.", "For light polarised across c, the ε₂ of the transitions between bands is already over 1 at 0.3 eV, the lowest energy that is looked at, so no onset is given. A clear window, in which it stays under 1 just above the plasmon, is looked for only where the plasmon lies under 5 eV.", "At 633 nm, depending on the polarisation, it reflects 54% across c and 56% along c, a contrast of 2 points.", "The absorption of a small sphere of it in water has no strong, clear peak between 0.5 and 5 eV, but rises to 44 μm² per μm³ by 5 eV. The sphere's plasmon needs ε₁ near −3.5 and a small ε₂.", "From 6.58 eV to 7.78 eV, ε₁ is negative for one polarisation and positive for another, and that is the widest of several such stretches. But to count as hyperbolic it has to be larger in size than ε₂ in both, and no such range is 0.05 eV wide. Within that stretch it comes nearest at 7.40 eV, where ε is −2.8 + 6.5i across c and 1.5 + 8.1i along c."]}, "run_times": {"this_property": ["r²SCAN single point with independent-particle optics (6 atoms, 576 k-points, 98 bands, k·p interpolation between the k-points): 81 s on 4 vCPUs (AMD EPYC)."]}}